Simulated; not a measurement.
{"formula": "Cu2ZnGeS4", "space_group": "I-42m", "property": "point defect", "of": {"defect": "Mn on Zn's site"}, "method": {"name": "HSE06 supercell at one k-point, with the atoms held where r²SCAN left them after a search in PBEsol, and corrected for its size", "program": "VASP 6.6.1, with our DFT code for the band gap and the permittivities, and pydefect 0.10.1 for the correction", "known_error": "Twelve levels of V to Ni in five semiconductors, none an oxide or halide, lay 0.2 eV too near the valence band on average and up to 0.75."}, "notes": ["Charges from +3 to −1 were calculated, in a supercell of 48 atoms whose images lie 9.9 Å apart. There, at one mean-value k-point, away from Γ, VASP relaxed 23 defect structures with PBEsol, and then, with r²SCAN, the best at each charge that the defect held. A relaxation stops, often at its first step in the second functional, once it is predicted to gain under 4 meV more in the first or 8 meV in the second, and that gain is counted. One that runs out of steps may have up to 50 meV left. The size correction (after Kumagai and Oba) uses a static permittivity of 10.0 to 10.7 by axis.", "Where Mn has a partly filled d or f shell, its levels are less sure, since its structures and spins are r²SCAN's, and a hybrid too can misplace such a shell.", "Only the nearest neighbours are listed, so longer bonds may be left out.", "The remaining notes are on the crystal's structure and ground state.", "r²SCAN puts Cu's and Ag's filled d levels too high, so such a compound's gap is typically 0.6 to 1.1 eV too narrow, and can close."], "caution": "Some of these results are doubtful; see the notes after them.", "values": {"host_band_gap_eV": 1.64, "stable_charges": [0], "transition_levels": []}, "structure": {"cell": {"a": 5.28, "c": 10.626}, "sites": [["Cu", "4d", 0, 0.5, 0.25], ["Zn", "2a", 0, 0, 0], ["Ge", "2b", 0, 0, 0.5], ["S", "8i", 0.2422, 0.2422, 0.373]], "relaxed_in": "r²SCAN", "starting_structure": "a calculated one from the Materials Project"}, "ground_state": {"method": "r²SCAN", "program": "our DFT code", "energy_above_hull_meV_per_atom": 0, "magnetic_order": "none"}, "notes_on_the_results": {"notes": ["VASP then ran HSE06 on two of the defect's structures and on the perfect cell, with the atoms held. Those are the states that were stable in r²SCAN or might become so, and the hybrid hasn't tested any other charge. The valence-band top is the perfect cell's highest level, moved by r²SCAN's step from its k-point to the true top, and the gap of 1.6 eV is HSE06's by our DFT code.", "The defect is neutral at every Fermi level, with no level found in the gap. No positive state was found to be stable in the gap. No negative state was found to be stable in the gap.", "Counting from the valence-band top, the study from r²SCAN's energies, in the same gap, has no level in the gap.", "At a charge of 0, with five unpaired electrons and 97% of the atoms' spin on one Mn, it has 4 S at 2.42 Å, where Zn had 4 S at 2.35 Å.", "Another form of this crystal is 5 meV per atom lower, so this one may be unstable to a distortion that this supercell can't hold."]}, "run_times": {"this_property": ["Our DFT code, r²SCAN single point (8 atoms, 75 k-points): 4 s on 4 vCPUs (AMD EPYC).", "Our DFT code, HSE06 single point with band energies (8 atoms, 5×5×5 k-mesh, bands at 1 k-point): 28 s on 16 vCPUs (AMD EPYC).", "Our DFT code, r²SCAN single point with band energies (8 atoms, 147 k-points, bands at 4 k-points): 6 s on 4 vCPUs (AMD EPYC).", "Our DFT code, r²SCAN DFPT Γ-point phonons, permittivity and Born charges with their ground state (8 atoms, 245 k-points, 2,400-point non-uniform k-mesh for the field's response in a reduced basis): 9.8 min on 16 vCPUs (AMD EPYC).", "pydefect, finite-size charge corrections, 25 runs: 2 to 11 s each on 4 vCPUs, summing to 75 s.", "Its runs, timed or not, include those on the perfect crystal, and the semilocal search for the defect's structures."]}}